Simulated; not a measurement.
{"material": "amorphous Sc₀.₉Al₀.₁O₁.₅ on Si", "family": "amorphous insulators on silicon, germanium and other cubic channels", "design": {"channel": "Si", "host": "Sc", "guest": "Al", "share": 0.1, "nitrogen": 0}, "what": "one periodic stack of amorphous Sc₀.₉Al₀.₁O₁.₅ and Si(001), with two interfaces", "formula": "Al5Sc43O88Si88", "method": "A stack is periodic, with two abrupt interfaces on Si(001), and has no native oxide, interlayer, hydrogen or fixed charge. The insulator has just enough extra anions to take the electrons of the faces' cut bonds. The insulator was melted and quenched between the faces by the learned potential PET-MAD, with every mass set to 25 u, under restraints that keep the channel whole, its back bonds free of anions, the anions apart and the film unpolarised. Then r²SCAN relaxed it for up to about eight steps at one k-point, with the channel's inner planes held, and lined up the two sides by the potentials at their atoms. The insulator's edges are medians over 6 cells of the glass alone, which PET-MAD quenched and r²SCAN relaxed. They are from PBE0 with 1/ε∞ of exact exchange, in one snapshot of PET-MAD's zero-point and 300 K vibrations. The channel's edges are HSE06's at r²SCAN's lattice, with the valence edge raised as spin–orbit coupling raises r²SCAN's. The code is our DFT code, but for the channel's lattice and spin–orbit shift and the glass's ε∞, which are VASP's.", "check_against_measurements": {"summary": "This method failed its check, against internal photoemission from one group on 12 channels and photoemission from seven groups on silicon. Between channels, a change in the insulator's conduction edge over the channel's valence edge was 0.68 eV off (root mean square), where 0.5 was allowed and predicting no change gives 0.70. A change of insulator was 0.69 eV off for electrons, against 0.64, and 0.87 for holes, against 0.92. Without silica, both were about twice as far off as predicting no change. Against internal photoemission, the conduction edges of insulators other than silica lay 0.5 eV too low on silicon, on average, and 0.5 eV too high on germanium. Barriers for holes were 0.7 eV too high on average, and Al₂O₃'s and HfO₂'s on silicon 0.9 to 2.3 eV too high. Nine of the alloy channels weren't compared, SiGe among them. The channel's gap, which the barrier for electrons subtracts, is unchecked, as are the density, the permittivity and the bonds.", "properties": {}}, "caveats": ["The potential feels no long-range field, and it sets where the ions near the interface end up, and so the interface's dipole. Melting eight pairs again in r²SCAN moved their mean barriers by up to 0.7 eV, and the standard errors leave that out.", "A stack has a gap if r²SCAN gives it over 0.3 eV at its one k-point. The others are averaged in, and the mean is unsound if they are the majority.", "By our own rule, a cell is partly crystallised if its cations' strongest Bragg peak is over half a perfect crystal's. Glassy ones have 0.15 to 0.4 of it, and some lie between.", "The hybrid's gaps of these glasses can miss those of real films by about 2 eV either way. Silica's is 9.9 eV against a measured 8.9 (Afanas'ev and Stesmans, 2000)."], "against_photoemission": "This very pair wasn't compared. In the check's Sc₂O₃ on Si, the insulator's conduction edge over the channel's valence edge is 0.33 eV below one group's measured value, and the barrier for holes is 0.51 eV above what follows from that group's gap of the insulator. This design may miss by another amount.", "this_stack": {"electron_barrier_ev": 1.05, "hole_barrier_ev": 3.792, "r2scan_gap_at_one_k_point_ev": 1.255}, "mean_of_all_stacks": {"electron_barrier_ev": 1.549, "hole_barrier_ev": 3.294, "percent_with_a_gap": 100.0}, "partly_crystallised": false, "strongest_bragg_peak_of_the_cations": 0.351, "mean_atom_of_the_channel_faces": {"bonds_to_insulator_anions": 2.0, "bonds_to_insulator_cations": 0.0, "bonds_along_the_face": 0.0, "share_with_under_four_bonds": 0.0}, "largest_force_left_ev_angstrom": 0.077, "quench_ps": 14.4, "structure_from_learned_potential": {"lattice_angstrom": [[10.88, 0.0, 0.0], [0.0, 10.88, 0.0], [0.0, 0.0, 30.918]], "sites_fractional": [["Si", 0.9831, 0.9802, 0.4389], ["Si", 0.2719, 0.2719, 0.4389], ["Si", 0.0216, 0.5129, 0.4319], ["Si", 0.2194, 0.7258, 0.4414], ["Si", 0.5135, 0.0162, 0.4409], ["Si", 0.7206, 0.2255, 0.4457], ["Si", 0.4893, 0.4762, 0.4442], ["Si", 0.7738, 0.777, 0.4429], ["Si", 0.1353, 0.3755, 0.3917], ["Si", 0.3756, 0.1246, 0.3963], ["Si", 0.1218, 0.8703, 0.3954], ["Si", 0.3781, 0.6244, 0.4011], ["Si", 0.6253, 0.3703, 0.3979], ["Si", 0.8701, 0.1261, 0.3991], ["Si", 0.6283, 0.878, 0.3976], ["Si", 0.8723, 0.6296, 0.3963], ["Si", 0.9984, 0.248, 0.3532], ["Si", 0.2492, 0.9988, 0.3529], ["Si", 0.998, 0.7484, 0.3509], ["Si", 0.2587, 0.5055, 0.3512], ["Si", 0.4996, 0.2504, 0.352], ["Si", 0.7504, 0.0022, 0.3523], ["Si", 0.5009, 0.7503, 0.3547], ["Si", 0.7486, 0.499, 0.3536], ["Si", 0.125, 0.125, 0.3079], ["Si", 0.375, 0.375, 0.3079], ["Si", 0.125, 0.625, 0.3079], ["Si", 0.375, 0.875, 0.3079], ["Si", 0.625, 0.125, 0.3079], ["Si", 0.875, 0.375, 0.3079], ["Si", 0.625, 0.625, 0.3079], ["Si", 0.875, 0.875, 0.3079], ["Si", 0.0, 0.0, 0.2639], ["Si", 0.25, 0.25, 0.2639], ["Si", 0.0, 0.5, 0.2639], ["Si", 0.25, 0.75, 0.2639], ["Si", 0.5, 0.0, 0.2639], ["Si", 0.75, 0.25, 0.2639], ["Si", 0.5, 0.5, 0.2639], ["Si", 0.75, 0.75, 0.2639], ["Si", 0.125, 0.375, 0.2199], ["Si", 0.375, 0.125, 0.2199], ["Si", 0.125, 0.875, 0.2199], ["Si", 0.375, 0.625, 0.2199], ["Si", 0.625, 0.375, 0.2199], ["Si", 0.875, 0.125, 0.2199], ["Si", 0.625, 0.875, 0.2199], ["Si", 0.875, 0.625, 0.2199], ["Si", 0.0, 0.25, 0.1759], ["Si", 0.25, 0.0, 0.1759], ["Si", 0.0, 0.75, 0.1759], ["Si", 0.25, 0.5, 0.1759], ["Si", 0.5, 0.25, 0.1759], ["Si", 0.75, 0.0, 0.1759], ["Si", 0.5, 0.75, 0.1759], ["Si", 0.75, 0.5, 0.1759], ["Si", 0.125, 0.125, 0.132], ["Si", 0.375, 0.375, 0.132], ["Si", 0.125, 0.625, 0.132], ["Si", 0.375, 0.875, 0.132], ["Si", 0.625, 0.125, 0.132], ["Si", 0.875, 0.375, 0.132], ["Si", 0.625, 0.625, 0.132], ["Si", 0.875, 0.875, 0.132], ["Si", 0.0032, 0.9949, 0.0855], ["Si", 0.2527, 0.247, 0.0863], ["Si", 0.0059, 0.4937, 0.0875], ["Si", 0.2483, 0.7482, 0.0857], ["Si", 0.502, 0.9967, 0.0888], ["Si", 0.7541, 0.2472, 0.0883], ["Si", 0.5013, 0.498, 0.0859], ["Si", 0.7533, 0.7458, 0.0869], ["Si", 0.1264, 0.3661, 0.0405], ["Si", 0.377, 0.1164, 0.0436], ["Si", 0.1225, 0.8682, 0.0376], ["Si", 0.3737, 0.6206, 0.0409], ["Si", 0.6302, 0.369, 0.0433], ["Si", 0.8764, 0.1214, 0.0431], ["Si", 0.6254, 0.8713, 0.0446], ["Si", 0.8798, 0.6165, 0.0437], ["Si", 0.9789, 0.26, 0.9961], ["Si", 0.2712, 0.9792, 0.9959], ["Si", 0.0177, 0.7104, 0.9945], ["Si", 0.2321, 0.5092, 0.9958], ["Si", 0.5308, 0.2151, 0.0026], ["Si", 0.7351, 0.0098, 0.0004], ["Si", 0.4784, 0.7727, 0.0002], ["Si", 0.7765, 0.4724, 0.9995], ["O", 0.3478, 0.7707, 0.8103], ["Sc", 0.0797, 0.859, 0.6216], ["O", 0.7613, 0.2819, 0.4916], ["Sc", 0.5664, 0.1397, 0.6922], ["O", 0.2491, 0.695, 0.8837], ["O", 0.0262, 0.4915, 0.5591], ["O", 0.4752, 0.7474, 0.5507], ["Al", 0.5359, 0.844, 0.5917], ["Sc", 0.4473, 0.8907, 0.7746], ["Sc", 0.3891, 0.6231, 0.8508], ["O", 0.0193, 0.6476, 0.8518], ["Sc", 0.8715, 0.8576, 0.9123], ["O", 0.8802, 0.8879, 0.7481], ["Sc", 0.835, 0.004, 0.6971], ["O", 0.7347, 0.4426, 0.6211], ["Sc", 0.7192, 0.7474, 0.8261], ["Sc", 0.6107, 0.1082, 0.5942], ["Sc", 0.6155, 0.6231, 0.9152], ["Sc", 0.588, 0.4499, 0.7295], ["O", 0.7508, 0.3559, 0.7077], ["O", 0.9756, 0.6518, 0.7206], ["Sc", 0.6281, 0.6331, 0.5314], ["O", 0.7884, 0.9169, 0.8425], ["O", 0.2395, 0.5021, 0.6322], ["Sc", 0.1025, 0.118, 0.6776], ["Sc", 0.3164, 0.6286, 0.7574], ["Sc", 0.9072, 0.362, 0.5211], ["O", 0.5152, 0.2503, 0.5525], ["O", 0.7931, 0.9484, 0.9576], ["O", 0.4872, 0.5016, 0.8941], ["Sc", 0.6088, 0.5726, 0.6369], ["O", 0.4408, 0.9574, 0.4809], ["O", 0.8183, 0.16, 0.8174], ["O", 0.0567, 0.0433, 0.4775], ["Sc", 0.5939, 0.4505, 0.8355], ["O", 0.451, 0.3175, 0.8437], ["O", 0.3758, 0.8745, 0.9867], ["O", 0.4912, 0.7525, 0.6378], ["O", 0.2681, 0.4625, 0.9466], ["O", 0.7239, 0.1285, 0.6551], ["O", 0.974, 0.4259, 0.4698], ["Sc", 0.6531, 0.3701, 0.5612], ["Sc", 0.9854, 0.5779, 0.789], ["Al", 0.2825, 0.3183, 0.8376], ["O", 0.2275, 0.0335, 0.9504], ["O", 0.2529, 0.4777, 0.844], ["Sc", 0.8226, 0.3067, 0.651], ["Sc", 0.1471, 0.6226, 0.5302], ["O", 0.616, 0.1196, 0.4559], ["Sc", 0.3556, 0.6147, 0.5908], ["O", 0.3974, 0.7664, 0.725], ["O", 0.7719, 0.7095, 0.8893], ["O", 0.7416, 0.5332, 0.9525], ["O", 0.5351, 0.7243, 0.9554], ["O", 0.6578, 0.6299, 0.7026], ["Al", 0.9146, 0.1268, 0.5865], ["O", 0.1383, 0.6997, 0.7776], ["O", 0.625, 0.8405, 0.7717], ["O", 0.2122, 0.9995, 0.7283], ["O", 0.2161, 0.2578, 0.6595], ["O", 0.4862, 0.4813, 0.6742], ["Sc", 0.1038, 0.5871, 0.676], ["Sc", 0.8742, 0.5553, 0.9022], ["Sc", 0.0634, 0.8492, 0.7356], ["O", 0.225, 0.509, 0.7186], ["Sc", 0.569, 0.7988, 0.6956], ["O", 0.0069, 0.2016, 0.5457], ["O", 0.9376, 0.3933, 0.7918], ["O", 0.2436, 0.7686, 0.491], ["O", 0.2275, 0.0313, 0.5466], ["O", 0.7201, 0.1052, 0.7386], ["O", 0.0048, 0.9525, 0.6777], ["O", 0.4615, 0.5269, 0.7806], ["O", 0.5411, 0.5046, 0.4923], ["O", 0.0211, 0.2022, 0.9506], ["Sc", 0.1352, 0.121, 0.7773], ["O", 0.6737, 0.928, 0.5926], ["O", 0.4804, 0.1603, 0.636], ["Sc", 0.3664, 0.3475, 0.5301], ["O", 0.9806, 0.2016, 0.6333], ["O", 0.6404, 0.3416, 0.7846], ["O", 0.5251, 0.5147, 0.5808], ["O", 0.9435, 0.7317, 0.6175], ["O", 0.5137, 0.0558, 0.7972], ["Al", 0.1316, 0.1292, 0.5168], ["O", 0.3802, 0.3709, 0.457], ["Sc", 0.3223, 0.1162, 0.6002], ["O", 0.8845, 0.8745, 0.4558], ["Sc", 0.1266, 0.1225, 0.9088], ["O", 0.0041, 0.4286, 0.8918], ["O", 0.7794, 0.4953, 0.5407], ["O", 0.2778, 0.2346, 0.7892], ["Sc", 0.3423, 0.8921, 0.5286], ["O", 0.445, 0.977, 0.5811], ["O", 0.9814, 0.4619, 0.6447], ["Sc", 0.1216, 0.3626, 0.6096], ["O", 0.0174, 0.9553, 0.8885], ["O", 0.4719, 0.2819, 0.7223], ["O", 0.6322, 0.1131, 0.9867], ["O", 0.5758, 0.6538, 0.8468], ["O", 0.9556, 0.7219, 0.9462], ["O", 0.0543, 0.1724, 0.84], ["Sc", 0.9472, 0.0176, 0.8339], ["O", 0.2187, 0.0002, 0.6378], ["Sc", 0.3078, 0.9021, 0.6845], ["Sc", 0.9152, 0.3177, 0.8491], ["Sc", 0.1531, 0.5405, 0.8954], ["O", 0.0883, 0.942, 0.7991], ["O", 0.2058, 0.7371, 0.5783], ["O", 0.2269, 0.2373, 0.4881], ["Sc", 0.1519, 0.7817, 0.8366], ["O", 0.7518, 0.8488, 0.6721], ["O", 0.9988, 0.1629, 0.7338], ["O", 0.9179, 0.9644, 0.5951], ["O", 0.1252, 0.6092, 0.9806], ["O", 0.7187, 0.692, 0.5943], ["Sc", 0.3289, 0.3906, 0.6827], ["O", 0.1167, 0.6142, 0.4566], ["O", 0.8794, 0.3699, 0.9847], ["Sc", 0.8196, 0.267, 0.7597], ["O", 0.7641, 0.4447, 0.8649], ["O", 0.2909, 0.522, 0.5394], ["O", 0.7117, 0.7244, 0.4859], ["Sc", 0.696, 0.0188, 0.7946], ["O", 0.255, 0.2756, 0.5732], ["O", 0.4793, 0.2745, 0.959], ["O", 0.4848, 0.9707, 0.7041], ["O", 0.8137, 0.6426, 0.7863], ["O", 0.1684, 0.771, 0.6768], ["Al", 0.8036, 0.8367, 0.6122], ["Sc", 0.8799, 0.5614, 0.5966], ["Sc", 0.3929, 0.3526, 0.9149], ["O", 0.2522, 0.2514, 0.888], ["Sc", 0.4747, 0.2328, 0.7859], ["Sc", 0.811, 0.7213, 0.7265], ["O", 0.7755, 0.2219, 0.5804]]}, "structure_after_r2scan": {"lattice_angstrom": [[10.88, 0.0, 0.0], [0.0, 10.88, 0.0], [0.0, 0.0, 30.918]], "sites_fractional": [["Si", 0.9803, 0.9818, 0.4387], ["Si", 0.2692, 0.2753, 0.439], ["Si", 0.0214, 0.516, 0.4316], ["Si", 0.2181, 0.7293, 0.4409], ["Si", 0.5135, 0.0214, 0.4411], ["Si", 0.7182, 0.2301, 0.4463], ["Si", 0.4877, 0.4781, 0.4447], ["Si", 0.7719, 0.7807, 0.442], ["Si", 0.1336, 0.3775, 0.3917], ["Si", 0.3739, 0.1272, 0.397], ["Si", 0.1203, 0.873, 0.3954], ["Si", 0.3779, 0.6272, 0.4019], ["Si", 0.6238, 0.3728, 0.3985], ["Si", 0.8685, 0.1295, 0.4], ["Si", 0.6264, 0.8815, 0.3979], ["Si", 0.8706, 0.6312, 0.3968], ["Si", 0.9978, 0.2482, 0.3531], ["Si", 0.2496, 0.9997, 0.3528], ["Si", 0.9979, 0.7486, 0.3509], ["Si", 0.2593, 0.5062, 0.3514], ["Si", 0.4992, 0.2514, 0.3521], ["Si", 0.7506, 0.0038, 0.3524], ["Si", 0.5015, 0.7516, 0.3545], ["Si", 0.7486, 0.4996, 0.3535], ["Si", 0.125, 0.125, 0.3079], ["Si", 0.375, 0.375, 0.3079], ["Si", 0.125, 0.625, 0.3079], ["Si", 0.375, 0.875, 0.3079], ["Si", 0.625, 0.125, 0.3079], ["Si", 0.875, 0.375, 0.3079], ["Si", 0.625, 0.625, 0.3079], ["Si", 0.875, 0.875, 0.3079], ["Si", 0.0, 0.0, 0.2639], ["Si", 0.25, 0.25, 0.2639], ["Si", 0.0, 0.5, 0.2639], ["Si", 0.25, 0.75, 0.2639], ["Si", 0.5, 0.0, 0.2639], ["Si", 0.75, 0.25, 0.2639], ["Si", 0.5, 0.5, 0.2639], ["Si", 0.75, 0.75, 0.2639], ["Si", 0.125, 0.375, 0.2199], ["Si", 0.375, 0.125, 0.2199], ["Si", 0.125, 0.875, 0.2199], ["Si", 0.375, 0.625, 0.2199], ["Si", 0.625, 0.375, 0.2199], ["Si", 0.875, 0.125, 0.2199], ["Si", 0.625, 0.875, 0.2199], ["Si", 0.875, 0.625, 0.2199], ["Si", 0.0, 0.25, 0.1759], ["Si", 0.25, 0.0, 0.1759], ["Si", 0.0, 0.75, 0.1759], ["Si", 0.25, 0.5, 0.1759], ["Si", 0.5, 0.25, 0.1759], ["Si", 0.75, 0.0, 0.1759], ["Si", 0.5, 0.75, 0.1759], ["Si", 0.75, 0.5, 0.1759], ["Si", 0.125, 0.125, 0.132], ["Si", 0.375, 0.375, 0.132], ["Si", 0.125, 0.625, 0.132], ["Si", 0.375, 0.875, 0.132], ["Si", 0.625, 0.125, 0.132], ["Si", 0.875, 0.375, 0.132], ["Si", 0.625, 0.625, 0.132], ["Si", 0.875, 0.875, 0.132], ["Si", 0.0009, 0.9975, 0.086], ["Si", 0.2509, 0.2493, 0.0867], ["Si", 0.0042, 0.4955, 0.0877], ["Si", 0.2465, 0.7497, 0.0862], ["Si", 0.5006, 0.9989, 0.089], ["Si", 0.7527, 0.2493, 0.0885], ["Si", 0.4996, 0.4999, 0.0865], ["Si", 0.7511, 0.7486, 0.0874], ["Si", 0.1243, 0.3685, 0.0405], ["Si", 0.3754, 0.1209, 0.0442], ["Si", 0.1197, 0.8714, 0.0386], ["Si", 0.3726, 0.6235, 0.0414], ["Si", 0.6275, 0.3721, 0.0439], ["Si", 0.875, 0.1245, 0.0432], ["Si", 0.6247, 0.8743, 0.0446], ["Si", 0.8771, 0.6201, 0.0445], ["Si", 0.9751, 0.2649, 0.9965], ["Si", 0.2683, 0.9833, 0.9985], ["Si", 0.0152, 0.7147, 0.9962], ["Si", 0.2287, 0.5148, 0.9977], ["Si", 0.5288, 0.2191, 0.0034], ["Si", 0.7326, 0.0148, 0.0011], ["Si", 0.4747, 0.7782, 0.0018], ["Si", 0.7737, 0.4767, 0.0013], ["O", 0.346, 0.7854, 0.8104], ["Sc", 0.0747, 0.8768, 0.6221], ["O", 0.7547, 0.2924, 0.4926], ["Sc", 0.5585, 0.1573, 0.6929], ["O", 0.2476, 0.7072, 0.8832], ["O", 0.0224, 0.5032, 0.5602], ["O", 0.4714, 0.7577, 0.5501], ["Al", 0.5317, 0.855, 0.5906], ["Sc", 0.4471, 0.9045, 0.7754], ["Sc", 0.3858, 0.6307, 0.8492], ["O", 0.0148, 0.6645, 0.8534], ["Sc", 0.8722, 0.865, 0.913], ["O", 0.8688, 0.9118, 0.7497], ["Sc", 0.8261, 0.0223, 0.6961], ["O", 0.7295, 0.4542, 0.6202], ["Sc", 0.7136, 0.7605, 0.8283], ["Sc", 0.6046, 0.1201, 0.5952], ["Sc", 0.6113, 0.6313, 0.917], ["Sc", 0.578, 0.4677, 0.7307], ["O", 0.7427, 0.3721, 0.7082], ["O", 0.9683, 0.6794, 0.7215], ["Sc", 0.6234, 0.6415, 0.5306], ["O", 0.7858, 0.9297, 0.8438], ["O", 0.2326, 0.5206, 0.633], ["Sc", 0.094, 0.1382, 0.6785], ["Sc", 0.3057, 0.6509, 0.757], ["Sc", 0.904, 0.3711, 0.521], ["O", 0.5067, 0.2599, 0.5542], ["O", 0.793, 0.9569, 0.9576], ["O", 0.4836, 0.5107, 0.8953], ["Sc", 0.604, 0.5827, 0.6367], ["O", 0.4389, 0.9641, 0.4815], ["O", 0.8135, 0.1743, 0.8176], ["O", 0.0525, 0.0447, 0.478], ["Sc", 0.5942, 0.4584, 0.8393], ["O", 0.4479, 0.3274, 0.8451], ["O", 0.3718, 0.8792, 0.9878], ["O", 0.4893, 0.7617, 0.6366], ["O", 0.266, 0.4702, 0.9481], ["O", 0.7151, 0.1449, 0.6553], ["O", 0.9754, 0.4302, 0.4704], ["Sc", 0.6479, 0.379, 0.5576], ["Sc", 0.982, 0.596, 0.791], ["Al", 0.2786, 0.3263, 0.8403], ["O", 0.2223, 0.0401, 0.9533], ["O", 0.2497, 0.4845, 0.8487], ["Sc", 0.8171, 0.3234, 0.6515], ["Sc", 0.1435, 0.6333, 0.5297], ["O", 0.6159, 0.123, 0.4579], ["Sc", 0.3518, 0.6275, 0.5905], ["O", 0.3902, 0.786, 0.7245], ["O", 0.7676, 0.7196, 0.8908], ["O", 0.7369, 0.5411, 0.9546], ["O", 0.5314, 0.7337, 0.9563], ["O", 0.6505, 0.6459, 0.7037], ["Al", 0.9077, 0.1398, 0.5865], ["O", 0.1318, 0.7177, 0.7798], ["O", 0.6234, 0.851, 0.7724], ["O", 0.2024, 0.0231, 0.7284], ["O", 0.203, 0.2819, 0.6622], ["O", 0.4784, 0.498, 0.675], ["Sc", 0.0914, 0.6094, 0.6755], ["Sc", 0.8704, 0.5662, 0.9051], ["Sc", 0.0528, 0.8684, 0.7362], ["O", 0.2114, 0.5318, 0.7187], ["Sc", 0.5601, 0.8122, 0.6941], ["O", 0.0009, 0.2089, 0.5453], ["O", 0.9332, 0.4108, 0.794], ["O", 0.2407, 0.7741, 0.4908], ["O", 0.2208, 0.0401, 0.5471], ["O", 0.714, 0.124, 0.7386], ["O", 0.9971, 0.9698, 0.6789], ["O", 0.4448, 0.5445, 0.7806], ["O", 0.538, 0.5035, 0.4941], ["O", 0.0141, 0.2087, 0.95], ["Sc", 0.1271, 0.1395, 0.7779], ["O", 0.6682, 0.94, 0.5938], ["O", 0.4716, 0.1679, 0.6369], ["Sc", 0.3594, 0.3576, 0.5297], ["O", 0.9716, 0.2153, 0.6335], ["O", 0.6343, 0.3598, 0.7853], ["O", 0.5206, 0.5264, 0.5812], ["O", 0.9412, 0.7448, 0.6194], ["O", 0.5147, 0.0695, 0.7971], ["Al", 0.1243, 0.1351, 0.5162], ["O", 0.3769, 0.3747, 0.4578], ["Sc", 0.3175, 0.1268, 0.5982], ["O", 0.8812, 0.8779, 0.4566], ["Sc", 0.1261, 0.127, 0.9107], ["O", 0.0024, 0.4445, 0.8928], ["O", 0.7762, 0.507, 0.5407], ["O", 0.2739, 0.2457, 0.7913], ["Sc", 0.3372, 0.9001, 0.5278], ["O", 0.4387, 0.9861, 0.581], ["O", 0.9734, 0.4772, 0.6453], ["Sc", 0.1185, 0.3821, 0.6102], ["O", 0.0222, 0.9571, 0.8867], ["O", 0.4644, 0.2994, 0.7236], ["O", 0.6293, 0.1171, 0.9869], ["O", 0.5739, 0.6582, 0.8472], ["O", 0.9537, 0.7284, 0.9474], ["O", 0.049, 0.1859, 0.8412], ["Sc", 0.9436, 0.0307, 0.8349], ["O", 0.2108, 0.0203, 0.6385], ["Sc", 0.2999, 0.9262, 0.686], ["Sc", 0.9142, 0.331, 0.8509], ["Sc", 0.1516, 0.5563, 0.899], ["O", 0.0811, 0.9598, 0.7984], ["O", 0.2022, 0.7483, 0.5784], ["O", 0.2224, 0.2427, 0.4887], ["Sc", 0.1447, 0.799, 0.8395], ["O", 0.7453, 0.8642, 0.6729], ["O", 0.9903, 0.1836, 0.7345], ["O", 0.9114, 0.9776, 0.5969], ["O", 0.1228, 0.6147, 0.9809], ["O", 0.7167, 0.704, 0.5949], ["Sc", 0.3174, 0.4129, 0.6843], ["O", 0.1157, 0.618, 0.4569], ["O", 0.8763, 0.3756, 0.985], ["Sc", 0.8134, 0.2847, 0.7607], ["O", 0.7615, 0.4525, 0.8676], ["O", 0.2861, 0.5315, 0.5403], ["O", 0.7078, 0.7298, 0.4855], ["Sc", 0.6974, 0.0306, 0.7936], ["O", 0.2492, 0.2891, 0.5747], ["O", 0.4777, 0.2815, 0.9599], ["O", 0.4808, 0.9866, 0.7052], ["O", 0.8109, 0.6602, 0.7882], ["O", 0.1622, 0.792, 0.6776], ["Al", 0.7982, 0.8488, 0.6133], ["Sc", 0.874, 0.5741, 0.5962], ["Sc", 0.3895, 0.3609, 0.9166], ["O", 0.2525, 0.2534, 0.8898], ["Sc", 0.4701, 0.2464, 0.787], ["Sc", 0.8001, 0.7416, 0.7291], ["O", 0.7681, 0.233, 0.5802]]}, "definitions": "The barrier for holes is the channel's valence edge less the insulator's, and that for electrons is the insulator's conduction edge less the channel's. By our own rule, the glass's valence edge passes over one filled level for every 20 anions, which in oxides usually puts it 0.2 to 0.7 eV under the highest, and with nitrogen can put it further. Its conduction edge passes over up to as many empty levels that are spread over fewer than ten atoms.", "run_times": ["r²SCAN and HSE06 on the channel's crystal in our DFT code (8 atoms): 26 s on 16 vCPUs (Intel Xeon).", "melt, quench and vibrations of the glass with PET-MAD, 6 runs (105 atoms): 1,690 to 1,758 s each on 4 vCPUs (AMD EPYC).", "r²SCAN relaxation of the glass in our DFT code, 6 runs (105 atoms): 90 to 302 s each on 16 vCPUs (AMD EPYC, Intel Xeon).", "levels of the glass in our DFT code, once with HSE06 and twice with dielectric-dependent PBE0, 6 runs (105 atoms): 228 to 776 s each on 16 vCPUs (AMD EPYC, Intel Xeon).", "melt and quench of the insulator on the channel with PET-MAD, 10 runs (224 atoms): 594 to 1,615 s each on 16 vCPUs (AMD EPYC, Intel Xeon).", "r²SCAN relaxation of the stack in our DFT code, 10 runs (224 atoms): 100 to 568 s each on 16 vCPUs (AMD EPYC, Intel Xeon)."]}